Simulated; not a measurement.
{"formula": "NiCO3", "space_group": "R-3c", "property": "the elastic constants, and the bulk, shear and Young's moduli, in a hybrid", "method": {"name": "small strains in a hybrid, starting from the crystal as relaxed in HSEsol", "program": "dft", "run_in": "HSEsol", "as_run": ["The DFT code strained the relaxed crystal in HSEsol. Its stresses aren't corrected for its coarse k-mesh, since r²SCAN may not hold this insulator's state."], "by_quantity": ["bulk modulus: HSEsol, Hill's mean"], "in_general": "The crystal is strained slightly along each independent direction, in the hybrid that relaxed it and its own magnetic order. Each cell's atoms are relaxed on a coarse k-mesh, and r²SCAN's change of stress on a fine one corrects for that, except in a magnetic or correlated insulator, or where a strain nearly closes r²SCAN's gap. The moduli are Hill's means at 0 K. The DFT code relaxes the crystal and each strained cell's atoms, and gives the stresses. Our own scripts combine them and fit the constants."}, "caution": "Some of these results are doubtful; see the notes after them.", "structure": {"cell": {"a": 4.557, "c": 14.514}, "sites": [["Ni", "6b", 0, 0, 0], ["C", "6a", 0, 0, 0.25], ["O", "18e", 0.2797, 0, 0.25]], "relaxed_in": "HSEsol", "starting_structure": "a measured one from the Crystallography Open Database"}, "values": {"bulk_modulus_in_GPa": 155, "shear_modulus_in_GPa": 82, "Young's_modulus_in_GPa": 210}, "notes_on_the_results": {"notes": ["The DFT code strained the relaxed crystal in HSEsol. Its stresses aren't corrected for its coarse k-mesh, since r²SCAN may not hold this insulator's state.", "Elastic constants in GPa (atoms relaxed under strains of about 1%, x along a and y in the plane of a and b): C₁₁ = 333, C₁₂ = 114, C₁₃ = 94.4, C₃₃ = 188, C₄₄ = 72.6, C₁₄ = 25.2.", "A polycrystal, by Hill's mean: bulk modulus 155 GPa, shear modulus 82.5 GPa, Young's modulus 210 GPa, Poisson's ratio 0.27."]}, "run_times": {"this_calculation": ["HSEsol relaxation in a fixed cell for the elastic constants, 5 runs (10 atoms, 50 k-points, spin-polarised): from 57 s (2 steps) to 3.0 min (7 steps) on 16 vCPUs, summing to 10 min."]}}